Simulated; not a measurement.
{"formula": "CaSnO3", "space_group": "Pnma", "property": "the elastic constants, and the bulk, shear and Young's moduli", "method": {"name": "small strains, starting from the crystal as relaxed in vdW-DF-cx", "program": "VASP 6.6.1", "run_in": "vdW-DF-cx", "as_run": ["VASP strained the relaxed crystal, in vdW-DF-cx."], "in_general": "The cell is strained slightly along each independent direction, its atoms are relaxed, and the elastic constants are read from the stresses, in the ground state's own method and magnetic order. The moduli are Hill's means for a dense polycrystal at 0 K. They say how a perfect crystal gives at first, and nothing of when it yields or breaks. Our DFT code, VASP or ABINIT gives the forces and stresses, and our own scripts fit the constants to them. Outside our DFT code they also relax the atoms, and they correct VASP's stress for its cutoff."}, "notes": ["VASP strained the relaxed crystal, in vdW-DF-cx."], "structure": {"cell": {"a": 5.698, "b": 7.899, "c": 5.513}, "sites": [["Ca", "4c", 0.0557, 0.25, 0.4848], ["Sn", "4a", 0, 0, 0], ["O", "4c", 0.4578, 0.25, 0.6085], ["O", "8d", 0.1998, 0.5567, 0.6958]], "relaxed_in": "vdW-DF-cx", "starting_structure": "a measured one from the Crystallography Open Database"}, "values": {"bulk_modulus_in_GPa": 154, "shear_modulus_in_GPa": 81, "Young's_modulus_in_GPa": 208}, "notes_on_the_results": {"notes": ["Elastic constants in GPa (atoms relaxed under strains of about 1%, x along a and y in the plane of a and b): C₁₁ = 284, C₁₂ = 95.3, C₁₃ = 114, C₂₂ = 261, C₂₃ = 93.0, C₃₃ = 243, C₄₄ = 71.9, C₅₅ = 83.8, C₆₆ = 91.6.", "A polycrystal, by Hill's mean: bulk modulus 154 GPa, shear modulus 81.4 GPa, Young's modulus 208 GPa, Poisson's ratio 0.28."]}, "run_times": {"this_calculation": ["The learned potential PET-OMat, finite-difference Hessian to precondition DFT's relaxation, 7 runs (20 atoms): 9 to 12 s each on 4 vCPUs, summing to 81 s.", "VASP, vdW-DF-cx relaxation in a fixed cell for the elastic constants, 7 runs (20 atoms, 72 k-points): from 4.2 min (2 steps) to 6.0 min (3 steps) on 32 vCPUs (AMD EPYC), summing to 36 min.", "Together these used 19 vCPU-hours."]}}